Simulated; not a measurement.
{"series": "The resistance of the (30-31) twin boundary in WC type conductors", "what_changes": "the conductor, and with it any crystal structure and the boundary's lowest form, such as which element lies on its plane", "about": "These values are gathered from the members' own records, and the series may have further members that aren't given here. A pair of members is compared in the methods that have both. The methods disagree on it if two put it in opposite orders, each by more than any stated margin, and it's otherwise too close to tell if one is within that margin. Signs are counted likewise. A percentage is null where the mean size is within the margin. Agreement between methods doesn't show that they're right.", "quantities": [{"quantity": "the specific resistance at 300 K, in fΩ m²", "methods_and_checks": [{"for": ["MoP (WC type)"], "about": "Landauer transmission from plane-wave DFT, in r²SCAN, PBEsol and LAK (the meta-GGA of Lebeda, Aschebrock and Kümmel), across one flat, ordered boundary that r²SCAN relaxed from potentials' proposals. The resistance leaves out the perfect crystals' ballistic one. We found no usable measurement of the resistance of a boundary or fault in such a compound. On elemental metals' clean boundaries this method missed its lab check, as in earlier studies, since real polycrystals resisted up to several times as much."}, {"for": ["TaN (WC type)", "WC (WC type)"], "about": "Landauer transmission from plane-wave DFT, in r²SCAN, PBEsol, LAK (the meta-GGA of Lebeda, Aschebrock and Kümmel) and PBEsol+SOC (with spin–orbit coupling), across one flat, ordered boundary that r²SCAN relaxed from potentials' proposals. The resistance leaves out the perfect crystals' ballistic one. We found no usable measurement of the resistance of a boundary or fault in such a compound. On elemental metals' clean boundaries this method missed its lab check, as in earlier studies, since real polycrystals resisted up to several times as much."}], "members": [{"member": "MoP (WC type)", "r²SCAN": 3.02, "PBEsol": 2.8, "LAK": 3.26}, {"member": "TaN (WC type)", "note": "In r²SCAN, PBEsol, LAK and PBEsol+SOC: a crystal has few channels. In PBEsol+SOC: the program warned of cutoff below recommended.", "r²SCAN": 75.9, "PBEsol": 99.0, "LAK": 91.4, "PBEsol+SOC": 192.0}, {"member": "WC (WC type)", "r²SCAN": 20.2, "PBEsol": 16.2, "LAK": 27.3, "PBEsol+SOC": 16.4}], "agreement": {"margin": 0.02, "all methods": {"on_each_member's_sign": {"agree": 3, "disagree": 0}, "on_each_pair's_order": {"agree": 3, "disagree": 0}}, "PBEsol against r²SCAN": {"on_each_member's_sign": {"agree": 3, "disagree": 0}, "on_each_pair's_order": {"agree": 3, "disagree": 0}, "mean_difference": 6.29, "mean_absolute_difference_as_percent_of_the_mean_size": 27.6, "mean_absolute_difference_in_changes_between_members_as_percent_of_their_mean_size": 37.2}, "LAK against r²SCAN": {"on_each_member's_sign": {"agree": 3, "disagree": 0}, "on_each_pair's_order": {"agree": 3, "disagree": 0}, "mean_difference": 7.61, "mean_absolute_difference_as_percent_of_the_mean_size": 23.0, "mean_absolute_difference_in_changes_between_members_as_percent_of_their_mean_size": 20.9}, "PBEsol+SOC against r²SCAN": {"on_each_member's_sign": {"agree": 2, "disagree": 0}, "on_each_pair's_order": {"agree": 1, "disagree": 0}, "mean_difference": 56.1, "mean_absolute_difference_as_percent_of_the_mean_size": 124.8, "mean_absolute_difference_in_changes_between_members_as_percent_of_their_mean_size": 215.3}}}]}